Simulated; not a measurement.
{"stack_from_the_bottom_up": "Ti(0001) | Mo(110), with about 25% of the two first planes' atoms exchanged", "subject": "The electrical resistance and the adhesion of a join of two conductors whose first planes are mixed, as at the floor of a via in a chip's wiring.", "series": ["Joins of Ti(0001) and Mo(110) (what changes is the share of the two first planes' atoms that have changed places)"], "method": {"structure": "Plane-wave PAW r²SCAN in our DFT code, at 0 K, with a smooth cutoff centred on 450 eV and no spin–orbit coupling. The slab has 146 atoms and 105 Å², with vacuum beyond it and a dipole correction. Its crystals share one plane lattice, at which each bulk was relaxed along the normal. Each lead's outer planes keep that bulk's spacing, and the upper ones move as one block. The rest was relaxed with 8 k-points in the plane and 0.2 eV of Gaussian smearing, with spin. The candidate forms were ranked without spin, and only the lowest few were tried with it.", "search": "The learned potentials PET-MAD-XS and PET-MAD proposed forms, in 450 relaxations and short anneals. Those varied each crystal's translation and twin, and the number of each lead's atoms at its face (by whole formula units), which come from or go to its bulk. 2 of 2 independent searches ended within 0.01 J/m² of PET-MAD's lowest. r²SCAN relaxed 3 forms, and in the lowest 4 pairs of atoms were exchanged at random between the two first planes, of 15 and 15 atoms. That was done three times, and the lowest after relaxation is given. The mixing is imposed, and needn't be stable. The faces, their orientation and the repeat were chosen.", "resistance": "Landauer transmission at zero bias between two semi-infinite perfect crystals, from plane-wave PAW DFT in our DFT code, in r²SCAN, PBEsol and LDA, all on one structure. The junction's potential comes from a slab of 291 atoms, with about 15 Å or more of each crystal, k-points that span 38 Å or more, a Gaussian smearing of 0.1 eV and no search for lower electronic states. Each crystal's potential comes from a bulk run of its own. The plane waves fade out smoothly around 450 eV in r²SCAN, 330 eV in PBEsol and 450 eV in LDA. The conductance per area, G, is averaged over the electrons' energies at 300 K, with the atoms at rest, and is summed over 50 inequivalent k-points in r²SCAN, on a fixed mesh of 12×8. With G₁ and G₂ the perfect crystals' ballistic conductances, the specific resistance is 1/G − (1/G₁ + 1/G₂)/2, a formula that takes the arriving electrons' directions to be randomised. G is both spins' sum, as if they mixed freely in the crystals. 1 fΩ m² is 10⁻¹⁵ Ω m².", "adhesion": "The work of adhesion parts two materials. A bare lead is left with a perfect, pure face, for which any atoms come from or go to its bulk. So it includes the energy of unmixing. Each half keeps the stack's plane lattice, and was shaken and relaxed by r²SCAN, with no search for reconstructions. The energies are single points with 18 k-points and 0.15 eV of smearing, extrapolated to none, each with a search for lower electronic states, which tries other magnetic orders in r²SCAN only. PBEsol and RPBE use r²SCAN's structures, scaled evenly to their own mean volume of the two leads."}, "checks_and_errors": {"resistance": "This method missed its lab check. On sharp joins of 27 pairs of elemental metals, the main method differed from the resistances measured in cold, mostly sputtered multilayers by a factor of 1.8 on average, with 16 too high, and several off by over threefold. A magnet counted by a quarter of the sum of its two spins' resistances. Without the 4 pairs that mix most in those samples the mean factor was 1.6. Where two pairs' measurements differ by over 75%, it ordered them rightly 83% of the time. Through a layer of h-BN it was many orders of magnitude under the one measurement, whose transferred sheet may not have been in clean contact. We found no usable measurement for a conducting liner, a residue or a compound's join. As a second code, SIESTA with TBtrans repeated 88 of our smaller junctions in PBEsol, on the same structures and by the same formula. Of those, 53 had a liner or residue, and 81 were drawn at random. It gave no result on 2 more. It hadn't finished 2 more. Our DFT code's whole resistance differed from SIESTA's by a median 1.9%, and by at most 17%.", "adhesion": "Works of adhesion missed our lab check, on 12 similar pairs, nearly all with Cu. Clean cells at 0 K differed from the measurements, most of which were made hot, by 99% of their size on average (10 too high).", "our_tests_of_these_stacks": "In 12 stacks, longer leads with refined k-points moved the resistance by under 4%, but by 9% through graphene. In eight, denser k-points moved the work by under 1%. The other samples show how much the arrangement matters.", "limits": "Each arrangement is one small periodic patch. A small repeat has no widely spaced misfit dislocations, and fixes the crystals' orientation and strain."}, "layers_in_r²SCAN": {"lower Ti": {"crystal": "hcp", "surface_cells": 14, "principal_strains_in_the_plane_percent": [0.7, -0.3], "strain_along_the_normal_percent": -0.2}, "upper Mo": {"crystal": "bcc", "surface_cells": 15, "principal_strains_in_the_plane_percent": [0.3, -0.7], "strain_along_the_normal_percent": 0.2, "least_angle_between_its_closest_rows_and_those_of_the_crystal_below_deg": 0}, "atoms_added_to_the_lower_and_the_upper_lead's_perfect_face": [1, 0]}, "resistance": {"by_method": {"r²SCAN": {"specific_resistance_fOhm_m2": 2.28, "conductance_per_fOhm_m2": 0.2911, "perfect_crystal's_ballistic_conductance_per_fOhm_m2": {"lower Ti": 0.69, "upper Mo": 1.15}, "percent_of_channels_reflected": {"lower Ti": 57.8, "upper Mo": 74.7}, "percent_that_must_reflect_for_want_of_a_channel_at_the_same_wavevector_of_this_cell": {"lower Ti": 2.0, "upper Mo": 41.0}, "specific_resistance_by_spin_fOhm_m2": {"up": 4.52, "down": 4.58}, "change_in_the_resistance_on_every_other_k_point_percent": -0.8}, "PBEsol": {"specific_resistance_fOhm_m2": 2.1, "conductance_per_fOhm_m2": 0.3111, "perfect_crystal's_ballistic_conductance_per_fOhm_m2": {"lower Ti": 0.716, "upper Mo": 1.2}, "percent_of_channels_reflected": {"lower Ti": 56.6, "upper Mo": 74.0}, "percent_that_must_reflect_for_want_of_a_channel_at_the_same_wavevector_of_this_cell": {"lower Ti": 3.0, "upper Mo": 42.0}, "specific_resistance_by_spin_fOhm_m2": {"up": 4.19, "down": 4.19}, "change_in_the_resistance_on_every_other_k_point_percent": -0.4}, "LDA": {"specific_resistance_fOhm_m2": 2.08, "conductance_per_fOhm_m2": 0.3138, "perfect_crystal's_ballistic_conductance_per_fOhm_m2": {"lower Ti": 0.724, "upper Mo": 1.22}, "percent_of_channels_reflected": {"lower Ti": 56.6, "upper Mo": 74.2}, "percent_that_must_reflect_for_want_of_a_channel_at_the_same_wavevector_of_this_cell": {"lower Ti": 3.0, "upper Mo": 42.0}, "specific_resistance_by_spin_fOhm_m2": {"up": 4.16, "down": 4.16}, "change_in_the_resistance_on_every_other_k_point_percent": -0.1}}, "range_across_methods_as_percent_of_their_mean": 8.9, "what_it_adds_to_a_via_of_10_by_10_nm_in_r²SCAN_ohm": 22.8, "specific_resistance_if_the_join_scattered_every_electron_at_random_from_r²SCAN's_leads_fOhm_m2": 1.16, "spin": "r²SCAN's resistance is with spin, and with moments of up to 0.7 μB at or near the join. Without spin the same structure has 2.22 fΩ m² (2% less). PBEsol and LDA lost those moments, which may be an artefact of r²SCAN, so the value without spin is the one to compare across methods.", "r²SCAN_without_spin": {"specific_resistance_fOhm_m2": 2.22, "conductance_per_fOhm_m2": 0.2957, "perfect_crystal's_ballistic_conductance_per_fOhm_m2": {"lower Ti": 0.69, "upper Mo": 1.15}, "percent_of_channels_reflected": {"lower Ti": 57.2, "upper Mo": 74.3}, "percent_that_must_reflect_for_want_of_a_channel_at_the_same_wavevector_of_this_cell": {"lower Ti": 2.0, "upper Mo": 41.0}, "change_in_the_resistance_on_every_other_k_point_percent": -0.4, "doubts": ["Some of these results are doubtful; see the notes after them."], "notes_on_the_results": {"doubts": ["In r²SCAN: a crystal's potential in the slab strays from its bulk's by over 0.15 eV somewhere, so the slab may be too short."]}}}, "adhesion": {"lower Ti | upper Mo": {"work_of_adhesion_J_m2": {"r²SCAN": 5.14, "PBEsol": 5.54, "RPBE": 4.57}, "work_functions_of_the_parted_faces_in_r²SCAN_eV": {"lower half": 4.02, "upper half": 4.55}}}, "other_samples": [{"r²SCAN_energy_over_the_given_form_J_m2": 0.035, "r²SCAN_specific_resistance_fOhm_m2": 2.32, "doubts": ["Some of these results are doubtful; see the notes after them."], "notes_on_the_results": {"doubts": ["In r²SCAN: a crystal's potential in the slab strays from its bulk's by over 0.15 eV somewhere, so the slab may be too short."]}}, {"r²SCAN_energy_over_the_given_form_J_m2": 0.047, "r²SCAN_specific_resistance_fOhm_m2": 2.3, "doubts": ["Some of these results are doubtful; see the notes after them."], "notes_on_the_results": {"doubts": ["In r²SCAN: a crystal's potential in the slab strays from its bulk's by over 0.15 eV somewhere, so the slab may be too short."]}}], "with_copper_for_comparison": {"Ti(0001) | Cu(111)": {"specific_resistance_fOhm_m2": {"r²SCAN": 4.8, "PBEsol": 4.22, "LAK": 5.12}, "work_of_adhesion_J_m2": {"r²SCAN": 3.36, "PBEsol": 3.66, "RPBE": 2.77}}, "Cu(111) | Mo(110)": {"specific_resistance_fOhm_m2": {"r²SCAN": 1.46, "PBEsol": 1.39, "LAK": 1.53}, "work_of_adhesion_J_m2": {"r²SCAN": 3.58, "PBEsol": 3.82, "RPBE": 2.85}}}, "bonds_and_charges_in_r²SCAN": {"lower Ti | upper Mo": {"pairs_of_the_two_materials": {"Ti-Mo": {"shortest_A": 2.54, "within_3.48_A": {"per_nm2": 97.2, "mean_A": 2.91}}}, "atoms_at_the_interface": {"lower Ti": {"Ti": {"atoms": 15, "mean_hirshfeld_moment_muB": 0.16}}, "upper Mo": {"Mo": {"atoms": 15, "mean_hirshfeld_moment_muB": 0.0}}}}, "the leads' deeper relaxed planes": {"lower Ti": {"Ti": {"atoms": 28, "mean_hirshfeld_moment_muB": 0.01}}, "upper Mo": {"Mo": {"atoms": 30, "mean_hirshfeld_moment_muB": 0.0}}}}, "notes": ["In r²SCAN, PBEsol and LDA: a crystal's potential in the slab strays from its bulk's by over 0.15 eV somewhere, so the slab may be too short.", "In PBEsol and LDA: some or all of the moments that the run started with faded.", "The largest moment between the leads is 0.7 μB in r²SCAN, 0.0 μB in PBEsol and 0.0 μB in LDA.", "r²SCAN found moments of up to 1.6 μB in the stack and 1.5 μB in the lower half, counting the slab's far faces.", "PBEsol found moments of up to 0.8 μB in the stack and 0.8 μB in the lower half, counting the slab's far faces.", "RPBE found moments of up to 1.2 μB in the stack and 1.1 μB in the lower half, counting the slab's far faces."], "structure": {"about": "The relaxed slab. Its first 28 atoms and its next 30 are perfect crystal, which the lower and the upper lead continue.", "cell_A": [[7.7425, 0.0, 0.0], [0.0, 13.5482, 0.0], [0.0, 0.0, 34.0]], "atoms_A": [["Ti", 0.008, -0.005, 8.816], ["Ti", 0.561, 2.898, 8.816], ["Ti", 1.114, 5.801, 8.816], ["Ti", 1.667, 8.704, 8.816], ["Ti", 2.22, 11.608, 8.816], ["Ti", 2.773, 0.963, 8.816], ["Ti", 3.326, 3.866, 8.816], ["Ti", 3.879, 6.769, 8.816], ["Ti", 4.432, 9.672, 8.816], ["Ti", 4.985, 12.575, 8.816], ["Ti", 5.538, 1.93, 8.816], ["Ti", 6.091, 4.834, 8.816], ["Ti", 6.644, 7.737, 8.816], ["Ti", 7.197, 10.64, 8.816], ["Ti", 0.545, 11.94, 6.5], ["Ti", 1.098, 1.295, 6.5], ["Ti", 1.651, 4.199, 6.5], ["Ti", 2.204, 7.102, 6.5], ["Ti", 2.757, 10.005, 6.5], ["Ti", 3.31, 12.908, 6.5], ["Ti", 3.863, 2.263, 6.5], ["Ti", 4.416, 5.166, 6.5], ["Ti", 4.97, 8.07, 6.5], ["Ti", 5.523, 10.973, 6.5], ["Ti", 6.076, 0.328, 6.5], ["Ti", 6.629, 3.231, 6.5], ["Ti", 7.182, 6.134, 6.5], ["Ti", 7.735, 9.037, 6.5], ["Mo", 1.791, 1.923, 24.828], ["Mo", 4.372, 2.826, 24.828], ["Mo", 6.953, 3.729, 24.828], ["Mo", 1.791, 4.633, 24.828], ["Mo", 4.372, 5.536, 24.828], ["Mo", 6.953, 6.439, 24.828], ["Mo", 1.791, 7.342, 24.828], ["Mo", 4.372, 8.245, 24.828], ["Mo", 6.953, 9.149, 24.828], ["Mo", 1.791, 10.052, 24.828], ["Mo", 4.372, 10.955, 24.828], ["Mo", 6.953, 11.858, 24.828], ["Mo", 1.791, 12.762, 24.828], ["Mo", 4.372, 0.117, 24.828], ["Mo", 6.953, 1.02, 24.828], ["Mo", 0.501, 2.826, 27.06], ["Mo", 3.081, 3.729, 27.06], ["Mo", 5.662, 4.633, 27.06], ["Mo", 0.501, 5.536, 27.06], ["Mo", 3.081, 6.439, 27.06], ["Mo", 5.662, 7.342, 27.06], ["Mo", 0.501, 8.245, 27.06], ["Mo", 3.081, 9.149, 27.06], ["Mo", 5.662, 10.052, 27.06], ["Mo", 0.501, 10.955, 27.06], ["Mo", 3.081, 11.858, 27.06], ["Mo", 5.662, 12.762, 27.06], ["Mo", 0.501, 0.117, 27.06], ["Mo", 3.081, 1.02, 27.06], ["Mo", 5.662, 1.923, 27.06], ["Ti", 0.166, 0.005, 13.51], ["Ti", 0.573, 2.879, 13.432], ["Ti", 1.007, 5.734, 13.521], ["Ti", 1.56, 8.63, 13.464], ["Ti", 2.363, 11.644, 13.464], ["Ti", 2.88, 0.99, 13.52], ["Ti", 3.245, 3.825, 13.615], ["Ti", 3.762, 6.772, 13.5], ["Ti", 4.437, 9.634, 13.487], ["Ti", 5.168, 12.641, 13.599], ["Ti", 5.576, 1.953, 13.543], ["Ti", 5.984, 4.815, 13.49], ["Ti", 6.504, 7.713, 13.422], ["Ti", 7.325, 10.677, 13.451], ["Ti", 0.574, 11.974, 11.201], ["Ti", 1.141, 1.293, 11.206], ["Ti", 1.656, 4.214, 11.205], ["Ti", 2.147, 7.092, 11.194], ["Ti", 2.713, 9.987, 11.221], ["Ti", 3.38, 12.932, 11.223], ["Ti", 3.883, 2.308, 11.212], ["Ti", 4.373, 5.172, 11.205], ["Ti", 4.907, 8.047, 11.183], ["Ti", 5.51, 11.004, 11.244], ["Ti", 6.119, 0.351, 11.243], ["Ti", 6.625, 3.244, 11.193], ["Ti", 7.152, 6.126, 11.183], ["Ti", 7.681, 9.028, 11.197], ["Mo", 4.381, 8.246, 15.862], ["Mo", 4.388, 2.791, 15.872], ["Mo", 3.097, 1.003, 18.143], ["Mo", 5.644, 1.96, 18.155], ["Mo", 0.488, 2.815, 18.171], ["Mo", 3.081, 3.75, 18.092], ["Mo", 5.663, 4.652, 18.153], ["Mo", 4.3, 0.199, 15.892], ["Mo", 3.118, 6.451, 18.176], ["Mo", 5.687, 7.32, 18.124], ["Mo", 0.513, 8.263, 18.146], ["Mo", 3.086, 9.131, 18.129], ["Mo", 1.841, 4.628, 15.866], ["Mo", 0.507, 10.946, 18.164], ["Mo", 3.058, 11.821, 18.167], ["Mo", 4.357, 0.127, 20.387], ["Mo", 6.935, 1.006, 20.395], ["Mo", 1.784, 1.933, 20.354], ["Mo", 4.374, 2.826, 20.37], ["Mo", 6.959, 3.743, 20.351], ["Mo", 1.803, 4.632, 20.39], ["Mo", 4.369, 5.532, 20.356], ["Mo", 6.95, 6.443, 20.381], ["Mo", 1.789, 7.333, 20.353], ["Mo", 4.374, 8.258, 20.361], ["Mo", 6.959, 9.133, 20.392], ["Mo", 1.789, 10.046, 20.375], ["Mo", 4.371, 10.967, 20.379], ["Mo", 6.964, 11.851, 20.37], ["Mo", 1.8, 12.765, 20.395], ["Mo", 3.09, 1.02, 22.593], ["Mo", 5.667, 1.928, 22.586], ["Mo", 0.507, 2.824, 22.599], ["Mo", 3.081, 3.731, 22.584], ["Mo", 5.664, 4.629, 22.598], ["Mo", 0.502, 5.536, 22.591], ["Mo", 3.085, 6.446, 22.598], ["Mo", 5.662, 7.333, 22.593], ["Mo", 0.498, 8.252, 22.594], ["Mo", 3.078, 9.145, 22.595], ["Mo", 5.659, 10.049, 22.601], ["Mo", 0.499, 10.955, 22.598], ["Mo", 3.076, 11.856, 22.59], ["Mo", 5.66, 12.759, 22.614], ["Mo", 0.503, 0.122, 22.598], ["Ti", 1.89, 7.243, 15.943], ["Ti", 5.621, 12.788, 18.137], ["Ti", 6.888, 9.097, 15.847], ["Ti", 1.755, 10.066, 15.865], ["Ti", 4.352, 11.023, 15.93], ["Ti", 7.095, 11.825, 15.947], ["Ti", 1.937, 12.821, 15.881], ["Ti", 0.534, 5.513, 18.123], ["Ti", 6.75, 0.945, 15.938], ["Ti", 1.752, 2.042, 15.902], ["Ti", 0.517, 0.131, 18.16], ["Ti", 6.968, 3.708, 15.909], ["Ti", 5.665, 10.014, 18.173], ["Ti", 4.382, 5.479, 15.883], ["Ti", 6.956, 6.402, 15.789]]}, "run_times": ["r²SCAN relaxation of a bulk crystal, in our DFT code, 2 runs (1 to 2 atoms): 4 to 5 s each on 8 vCPUs (AMD EPYC).", "r²SCAN relaxation of the bulk crystals on their common plane lattice, in our DFT code (2 atoms): 37 s on 16 vCPUs (AMD EPYC).", "search for the stack's forms with the learned potentials PET-MAD-XS and PET-MAD, 2 runs (146 atoms): 469 to 527 s each on 16 vCPUs (AMD EPYC).", "r²SCAN relaxation of the stack, in our DFT code, 3 runs (145 to 146 atoms): 257 to 1,471 s each on 32 vCPUs (AMD EPYC, Intel Xeon).", "r²SCAN single point of a strained bulk crystal, in our DFT code (2 atoms): 33 s on 16 vCPUs (AMD EPYC).", "r²SCAN relaxation of the stack, in our DFT code, 6 runs (146 atoms): 36 to 144 s each on one H100.", "r²SCAN single point, in our DFT code, 2 runs (146 atoms): 5,362 to 10,794 s each on 32 vCPUs (AMD EPYC, Intel Xeon).", "r²SCAN single point, in our DFT code, 4 runs (146 atoms): 188 to 325 s each on one H100.", "r²SCAN relaxation of the stack, in our DFT code, in which at least one calculation stopped for want of memory (146 atoms): 6,842 s on 32 vCPUs (Intel Xeon).", "r²SCAN relaxation of one of the parted halves, in our DFT code, 3 runs (70 to 75 atoms): 121 to 694 s each on 16 vCPUs (AMD EPYC, Intel Xeon, Intel Xeon Platinum 8488C).", "r²SCAN single point, in our DFT code, 3 runs (70 to 75 atoms): 1,099 to 4,591 s each on 16 vCPUs (AMD EPYC, Intel Xeon).", "PBEsol relaxation of a bulk crystal, in our DFT code (2 atoms): 9 s on 16 vCPUs (AMD EPYC).", "PBEsol relaxation of a bulk crystal, in our DFT code (1 atoms): 6 s on 8 vCPUs (AMD EPYC).", "PBEsol single point, in our DFT code, 2 runs (70 to 75 atoms): 1,251 to 5,389 s each on 16 vCPUs (AMD EPYC 9755, Intel Xeon).", "RPBE relaxation of a bulk crystal, in our DFT code (2 atoms): 10 s on 16 vCPUs (AMD EPYC).", "RPBE relaxation of a bulk crystal, in our DFT code (1 atoms): 6 s on 8 vCPUs (AMD EPYC).", "RPBE single point, in our DFT code, 2 runs (70 to 75 atoms): 339 to 363 s each on 16 vCPUs (AMD EPYC).", "PBEsol single point, in our DFT code (146 atoms): 51 s on one H100.", "RPBE single point, in our DFT code (146 atoms): 63 s on one H100.", "PBEsol single point of a strained bulk crystal, in our DFT code (2 atoms): 19 s on 16 vCPUs (AMD EPYC).", "RPBE single point of a strained bulk crystal, in our DFT code (2 atoms): 57 s on 16 vCPUs (Intel Xeon).", "r²SCAN transmission in our DFT code, 4 runs (291 atoms): 208 to 556 s each on one H100.", "PBEsol transmission in our DFT code (291 atoms): 348 s on one H100.", "LDA transmission in our DFT code (291 atoms): 423 s on one H100."]}